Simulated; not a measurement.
{"material": "an amorphous solid of 35.0% As, 65.0% Se by atoms", "nominal_atomic_percent": {"As": 35.0, "Se": 65.0}, "how_its_cells_were_made": "A learned potential (a NEP) cooled 6 melts of about 99 atoms (starting temperature 1200 K) at 0.7 K/ps, under 0.3 GPa, and another, PET-MAD, annealed them. VASP, in r²SCAN+rVV10 without spin, then relaxed each glass's atoms and volume at 0 K. The melts were cooled under a load, which was chosen to bring six trial glasses near their measured densities. So fast a quench leaves more disorder than a real glass has, and the composition may really crystallise or unmix.", "cell": "Number 1 of 6. One cell's values scatter about the glass's.", "atoms_in_the_cell": {"As": 34, "Se": 63}, "structure": {"method": "A learned potential's quench, last relaxed in r²SCAN+rVV10 by our DFT code.", "cubic_cell_side_angstrom": 14.111, "positions_angstrom": {"As": [[4.12, 13.46, 9.97], [1.34, 6.01, 13.81], [4.01, 10.11, 11.46], [12.63, 1.95, 4.2], [10.27, 5.8, 6.54], [6.57, 1.93, 10.53], [11.76, 2.88, 11.61], [8.88, 11.71, 6.45], [6.65, 12.17, 3.69], [7.99, 0.64, 0.69], [10.33, 8.04, 4.37], [9.85, 9.07, 12.74], [2.11, 9.64, 0.12], [7.42, 6.38, 11.89], [8.98, 12.96, 9.58], [4.07, 6.32, 10.97], [5.57, 5.52, 3.79], [0.48, 9.75, 8.81], [13.19, 7.14, 2.4], [3.94, 9.5, 7.31], [0.55, 13.0, 4.45], [4.53, 3.24, 6.41], [6.62, 8.86, 5.03], [8.34, 3.35, 8.11], [10.62, 6.01, 13.32], [10.73, 12.6, 12.65], [1.29, 1.35, 10.92], [1.18, 12.84, 0.74], [0.8, 13.11, 8.07], [11.05, 11.18, 3.37], [2.09, 5.97, 3.31], [4.43, 13.51, 1.02], [5.65, 2.17, 2.96], [1.4, 4.2, 8.42]], "Se": [[3.69, 3.02, 4.1], [2.06, 11.5, 9.36], [12.55, 5.05, 12.25], [12.59, 6.49, 6.86], [12.16, 9.56, 4.8], [13.21, 2.47, 9.82], [9.09, 3.33, 3.7], [6.33, 4.03, 9.3], [8.76, 10.73, 8.61], [6.65, 12.77, 0.36], [1.89, 8.22, 7.59], [5.31, 7.62, 6.64], [3.2, 5.17, 7.08], [11.29, 13.0, 10.37], [8.26, 13.96, 4.11], [9.28, 8.07, 6.57], [4.73, 9.35, 3.56], [2.79, 3.02, 10.01], [0.94, 11.22, 12.88], [4.52, 10.06, 13.78], [8.76, 11.21, 12.35], [4.58, 1.81, 0.84], [4.61, 13.43, 3.48], [3.38, 10.49, 5.09], [9.43, 13.85, 7.39], [0.07, 4.93, 2.37], [12.8, 1.52, 13.37], [3.7, 0.5, 11.97], [13.01, 12.98, 1.56], [13.47, 11.33, 7.32], [0.9, 2.23, 13.14], [2.06, 7.37, 11.89], [12.73, 14.1, 5.54], [9.72, 8.05, 10.55], [7.29, 7.16, 3.42], [1.06, 2.23, 7.05], [0.87, 7.97, 3.83], [5.37, 5.65, 12.93], [9.22, 9.65, 2.93], [8.83, 4.54, 12.72], [0.26, 3.4, 5.19], [6.59, 4.27, 2.03], [10.36, 3.1, 1.79], [10.84, 5.43, 1.54], [1.89, 11.0, 2.12], [5.95, 0.42, 8.78], [5.24, 8.35, 10.33], [8.95, 1.94, 9.98], [6.54, 4.44, 5.76], [6.42, 11.96, 6.11], [5.62, 11.68, 10.6], [10.7, 2.69, 5.46], [2.3, 13.37, 6.17], [7.82, 8.07, 13.58], [9.63, 13.85, 2.23], [3.15, 6.61, 1.21], [12.01, 10.86, 1.18], [12.82, 6.53, 9.2], [11.97, 8.6, 9.92], [13.75, 7.75, 0.1], [1.28, 0.5, 2.9], [9.45, 0.59, 12.9], [9.84, 5.1, 8.77]]}}, "density": {"method": "The volume that VASP's r²SCAN+rVV10 gave after the learned potential's quench.", "known_error": "It was about 4% under the measured density in 32 chalcogenide glasses and films.", "g_per_cm3": 4.45}, "thermal_conductivity": {"method": "Calculated by the harmonic theory of Allen and Feldman, in r²SCAN+rVV10 without spin, by our plane-wave PAW DFT code. That relaxed the cell's atoms again at its volume, to 0.003 eV/Å, and found its force constants by perturbation theory, at 300 eV and Γ. They were interpolated to 4×4×4 wavevectors. The long-ranged forces of the Born charges are left out in this cell, where the filled and empty levels at that k-point, which may be a defect's, lie within 0.5 eV, and the levels there are smeared by 0.05 eV. A mode's diffusivity sums its couplings to the others by the heat flux, and we gave that sum's delta function a Gaussian's standard deviation of 0.38 meV, which is four spacings of the lower half of the modes. The modes have Bose–Einstein statistics, and the structure is frozen at every temperature. Anharmonicity, the long free paths of sound waves, any electrons' heat and a film's interfaces are left out.", "known_error": "It usually reads low, and it failed its check on changes. For about 35 chalcogenide glasses and films at room temperature, it gave a median of about 0.75 of the measured value, and 0.6 to 1.15 for eight in ten. Most bulk selenides read about 0.7, as did Ge₂Sb₂Te₅, the best-measured film, while one laboratory's films and two Te-rich glasses mostly read high. It followed the changes among bulk Ge–Ga–Se glasses, but among like tellurides it did worse than assuming none. Other temperatures are unchecked, and many such glasses soften or crystallise below 600 K.", "at_300_k_w_per_m_k": 0.153, "along_x_y_and_z_at_300_k_w_per_m_k": [0.151, 0.163, 0.146], "by_temperature_w_per_m_k": {"100 K": 0.138, "150 K": 0.147, "200 K": 0.15, "250 K": 0.152, "300 K": 0.153, "400 K": 0.154, "500 K": 0.155, "600 K": 0.155}}, "run_times": ["r²SCAN+rVV10 relaxation, perturbation theory and Allen–Feldman sums in our DFT code (97 atoms): 938 s on 16 vCPUs (AMD EPYC)."]}